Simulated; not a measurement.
{"formula": "VW4Cr5", "space_group": "P4/mmm", "property": "plasma frequency and Fermi velocity", "method": {"name": "r²SCAN", "program": "The DFT code and BoltzTraP2 26.3.1", "known_error": "In our tests on 28 metals, its plasma frequencies missed the measured ones by 13% in the median and were mostly too high, most of all in the magnets Fe and FeSn, at 1.7 and 2.6 times the measured."}, "notes": ["BoltzTraP2 interpolated the bands from 2480 irreducible k-points. The sums over the Fermi surface are at 300 K, without spin–orbit coupling. The plasma frequency is Drude's, unscreened. All electrons are taken to have one mean free path λ, which isn't calculated. Correlations that make electrons heavier are left out.", "These are the figures of the magnetic order that is given, and can change much with that order.", "The remaining notes are on the crystal's structure and ground state.", "r²SCAN puts the magnetic metals Cr, Fe and Co too low in energy beside many of their compounds, so one that has been made can seem unstable, most of all where that element is among its competing phases.", "r²SCAN can give a metal moments that are too large, or that the real one lacks, and can choose the wrong order."], "structure": {"cell": {"a": 3.001, "c": 14.973}, "sites": [["V", "1a", 0, 0, 0], ["W", "2g", 0, 0, 0.1977], ["W", "2g", 0, 0, 0.3993], ["Cr", "1d", 0.5, 0.5, 0.5], ["Cr", "2h", 0.5, 0.5, 0.0972], ["Cr", "2h", 0.5, 0.5, 0.2986]], "relaxed_in": "r²SCAN", "starting_structure": "a calculated one from the Alexandria database"}, "values": {"plasma_frequency_eV": 4.74, "rms_fermi_velocity_1e5_m_per_s": 5.87, "resistivity_times_mean_free_path_1e-16_ohm_m2": 14.3, "lowest_plasma_frequency_eV": 4.26, "highest_plasma_frequency_eV": 4.96, "resistivity_times_mean_free_path_along_best_axis_1e-16_ohm_m2": 13.0, "resistivity_times_mean_free_path_along_worst_axis_1e-16_ohm_m2": 17.7, "spin_polarisation_of_current_percent": -19}, "ground_state": {"method": "r²SCAN", "program": "dft", "energy_above_hull_meV_per_atom": 147, "magnetic_order": "ferrimagnetic"}, "notes_on_the_results": {"notes": ["The plasma frequency is 4.96 eV in the ab plane and 4.26 along c, with a root mean square of 4.74.", "The resistivity times λ is 13.0 × 10⁻¹⁶ Ω m² in the ab plane and 17.7 along c, with a harmonic mean of 14.3.", "The mean plasma frequency is 3.02 eV for the majority spin and 3.65 eV for the minority spin, which add in squares. In these sums the two spins have 0.12 and 0.21 states per eV and atom, with root-mean-square velocities of 6.16 and 5.70 × 10⁵ m/s. With one relaxation time, the current's spin polarisation is 19%, in favour of the minority spin."]}, "run_times": {"this_property": ["r²SCAN single point with band energies, 14 runs (10 atoms, 676 k-points, spin-polarised): from 20 s (bands at 156 k-points) to 37 s (bands at 320 k-points) on 16 vCPUs (AMD EPYC), summing to 6.5 min.", "BoltzTraP2, band interpolation and Boltzmann transport, 5 runs (10 atoms): from 9 s (19 bands, 70 irreducible k-points) to 58 s (19 bands, 2,480 irreducible k-points) on 4 vCPUs (AMD EPYC), summing to 1.7 min.", "Together these used 1.9 vCPU-hours."]}}